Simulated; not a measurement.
{"formula": "MoSeS", "space_group": "R3m", "property": "Seebeck coefficient against doping and temperature", "of": {"carriers": "holes"}, "method": {"name": "Boltzmann equation at a constant relaxation time, on r²SCAN's bands with spin–orbit coupling and without rVV10", "program": "The DFT code and BoltzTraP2 26.3.1", "known_error": "In our tests on 18 doped crystals with gaps under 1 eV in r²SCAN, it missed 76 measured coefficients by 24 μV/K in the median, and nine in ten by under 100."}, "notes": ["BoltzTraP2 interpolated the bands from 343 k-points that symmetry leaves distinct, and misses further points near the edges by about 1 meV.", "Each mass is that of one parabolic band with as many holes and the same conductivity or Seebeck coefficient. Those are of the holes alone, and count the undoped crystal's own among them.", "The values without an axis are for grains of all orientations side by side.", "While one sign of carrier conducts, the coefficient depends on how the relaxation time changes with energy, and not on its length. The second set of values has scattering in proportion to the density of states, which in doped crystals missed measurements by more, nearly always falling short, and sometimes had the wrong sign.", "The highest power factor is sought among the dopings of 10¹⁷ to 10²¹ per cm³ that give the coefficient the carriers' own sign, and leave the Fermi level within 0.5 eV of the gap.", "Doping only moves the Fermi level in the static crystal's bands, which is crude at 10²¹ per cm³. Phonon drag and polarons are left out, and whether the crystal can be so doped or so heated isn't calculated."], "caution": "Some of these results are doubtful; see the notes after them.", "values": {"net_doping_per_cm3": [1e+18, 1e+19, 1e+20, 1e+21], "seebeck_coefficient_microvolt_per_K": {"300 K": [469, 274, 106, 27], "600 K": [560, 363, 177, 54], "900 K": [324, 411, 226, 84]}, "seebeck_coefficient_with_scattering_by_density_of_states_microvolt_per_K": {"300 K": [420, 228, 75, 12], "600 K": [511, 314, 135, 19], "900 K": [499, 364, 176, 28]}, "seebeck_coefficient_by_axis_microvolt_per_K": {"a": {"300 K": [470, 275, 107, 27], "600 K": [560, 363, 177, 56], "900 K": [339, 413, 227, 90]}, "c": {"300 K": [468, 273, 106, 26], "600 K": [558, 362, 176, 48], "900 K": [281, 407, 222, 64]}}, "conductivity_over_relaxation_time_1e18_per_ohm_m_s": {"300 K": [0.034, 0.34, 3.3, 30], "600 K": [0.033, 0.33, 3.3, 29], "900 K": [0.052, 0.33, 3.2, 28]}, "conductivity_over_relaxation_time_by_axis_1e18_per_ohm_m_s": {"a": {"300 K": [0.038, 0.38, 3.7, 33], "600 K": [0.037, 0.37, 3.7, 33], "900 K": [0.057, 0.36, 3.6, 32]}, "c": {"300 K": [0.026, 0.26, 2.6, 22], "600 K": [0.025, 0.25, 2.5, 22], "900 K": [0.041, 0.25, 2.4, 20]}}, "undoped_seebeck_coefficient_microvolt_per_K": {"600 K": -105, "900 K": -57}, "undoped_seebeck_coefficient_with_scattering_by_density_of_states_microvolt_per_K": {"600 K": 600, "900 K": 448}, "undoped_seebeck_coefficient_by_axis_microvolt_per_K": {"a": {"600 K": -72, "900 K": -32}, "c": {"600 K": -188, "900 K": -124}}, "undoped_conductivity_over_relaxation_time_1e18_per_ohm_m_s": {"600 K": 0.001, "900 K": 0.04}, "undoped_conductivity_over_relaxation_time_by_axis_1e18_per_ohm_m_s": {"a": {"600 K": 0.0011, "900 K": 0.043}, "c": {"600 K": 0.00087, "900 K": 0.033}}, "undoped_carriers_of_each_sign_per_cm3": {"600 K": 1.5e+16, "900 K": 6.4e+17}, "fermi_level_below_the_valence_band_top_eV": {"300 K": [-0.08, -0.01, 0.09, 0.4], "600 K": [-0.21, -0.08, 0.06, 0.4], "900 K": [-0.34, -0.18, 0.02, 0.38]}, "conductivity_mass_in_electron_masses": {"300 K": [0.83, 0.83, 0.84, 0.95], "600 K": [0.85, 0.85, 0.86, 0.97], "900 K": [0.87, 0.87, 0.88, 1.0]}, "seebeck_mass_in_electron_masses": {"300 K": [0.83, 0.83, 0.84, 0.88], "600 K": [0.84, 0.84, 0.84, 0.92], "900 K": [0.85, 0.85, 0.86, 0.97]}, "highest_power_factor_over_relaxation_time_1e10_W_per_m_K2_s": {"300 K": 3.9, "600 K": 11, "900 K": 20}, "doping_at_that_power_factor_per_cm3": {"300 K": 7e+19, "600 K": 2e+20, "900 K": 4e+20}, "seebeck_coefficient_at_that_power_factor_microvolt_per_K": {"300 K": 130, "600 K": 132, "900 K": 126}, "gap_of_these_bands_eV": 0.93}, "structure": {"cell": {"a": 3.24, "c": 19.014}, "sites": [["Mo", "3a", 0, 0, 0], ["Se", "3a", 0, 0, 0.4223], ["S", "3a", 0, 0, 0.2534]], "relaxed_in": "r²SCAN+rVV10", "starting_structure": "a calculated one from the Open Quantum Materials Database"}, "ground_state": {"method": "r²SCAN+rVV10", "program": "dft", "energy_above_hull_meV_per_atom": 7, "magnetic_order": "none"}, "notes_on_the_results": {"notes": ["The undoped crystal's own electrons and holes change the coefficient by 10 μV/K or more up to 10¹⁸ per cm³ at 900 K, and the second set's often at heavier doping and lower temperature too. Those values hang on the gap, and on giving electrons and holes the same relaxation time. r²SCAN usually makes a gap too narrow. HSE06 gives these bands a gap of 1.33 eV.", "The bands have a gap of 0.93 eV, against a gap of 0.95 eV without spin–orbit coupling.", "Within 0.3 eV of their top, the valence bands have maxima at the zone-boundary point k = (0, 0, 1.5) (one valley). Here k is in the reciprocal axes of the conventional cell. Valleys with a barrier of under 15 meV between them count as one.", "The undoped values hang on the gap, and the coefficient above all on the assumption that electrons and holes have the same relaxation time. At 600 and 900 K the two sets disagree even in its sign, so the bands alone don't settle it. At 600 K they hold only for a perfect crystal, since a real one's defects can outnumber so few carriers. At 300 K the gap is too wide for the sums to give them.", "The remaining notes are on the crystal's structure and ground state.", "At its size, the gap in r²SCAN+rVV10 is typically 20 to 40% too narrow, by our tests, and can be under half the real one."]}, "run_times": {"this_property": ["r²SCAN single point, 2 runs (3 atoms): 4 s (196 k-points) and 4 s (722 k-points) on 4 vCPUs (AMD EPYC).", "r²SCAN single point with band energies, 2 runs (3 atoms, 196 k-points): 3 s (bands at 37 k-points) and 5 s (bands at 151 k-points) on 4 vCPUs (AMD EPYC).", "r²SCAN+SOC single point with band energies, 2 runs (3 atoms, 196 k-points): 13 s (bands at 80 k-points) and 17 s (bands at 97 k-points) on 4 vCPUs (AMD EPYC).", "r²SCAN+SOC single point with band energies (3 atoms, 196 k-points, bands at 206 k-points): 12 s on 16 vCPUs (AMD EPYC).", "BoltzTraP2, band interpolation and Boltzmann transport (3 atoms, 6 bands, 343 irreducible k-points): 11 s on 4 vCPUs (AMD EPYC).", "BoltzTraP2, band interpolation and search for valleys (3 atoms, 6 bands, 343 irreducible k-points): 7 s on 4 vCPUs (AMD EPYC).", "Together these used 7.5 vCPU-minutes."]}}